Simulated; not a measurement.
{"formula": "CaNb2O4", "space_group": "Pbcm", "property": "refractive index and optical absorption", "method": {"name": "r²SCAN by independent particles, moved to HSE06's gap, without excitons, local fields, phonons or spin–orbit coupling", "program": "dft", "known_error": "In our tests on 54 crystals with direct gaps over 1.2 eV, it missed the refractive index measured below the gap by 3% on average, while Abbe numbers were about a quarter too high, and absorption near the edge was often only half the measured."}, "notes": ["The onsets share the error of HSE06's gap. In our tests on 25 oxides of early transition metals to which it gave 2 to 4 eV, HSE06 missed the measured gap, mostly an edge of absorption, by 0.4 eV on average, and was usually too wide.", "Coordinates of k are in the reciprocal axes of the conventional cell.", "The remaining notes are on the crystal's structure and ground state.", "The gap in r²SCAN is typically 20 to 30% too narrow, by our tests."], "values": {"refractive_index_at_long_wavelengths": 2.72, "electronic_permittivity": 7.41, "refractive_index_at_589_nm": 3.07, "refractive_index_at_589_nm_by_polarisation": {"along a": 3.42, "along b": 2.22, "along c": 3.41}, "birefringence_at_long_wavelengths": 0.813, "birefringence_at_589_nm": 1.207, "abbe_number": null, "onset_of_direct_absorption_at_1_per_μm_eV": 2.44, "onset_above_band_gap_eV": 0.36, "onset_of_direct_absorption_at_10_per_μm_eV": 2.66, "direct_absorption_at_589_nm_per_μm": 0, "efficiency_of_an_ideal_solar_cell_0.5_μm_thick_by_direct_absorption_percent": 11.6}, "structure": {"cell": {"a": 5.058, "b": 11.896, "c": 5.844}, "sites": [["Ca", "4d", 0.1914, 0.0038, 0.25], ["Nb", "4c", 0.3441, 0.25, 0], ["Nb", "4d", 0.1596, 0.7463, 0.25], ["O", "4d", 0.4859, 0.8565, 0.25], ["O", "4d", 0.494, 0.6401, 0.25], ["O", "8e", 0.0075, 0.1378, 0.5043]], "relaxed_in": "r²SCAN", "starting_structure": "a measured one from the Crystallography Open Database"}, "ground_state": {"method": "r²SCAN", "program": "dft", "energy_above_hull_meV_per_atom": 0, "magnetic_order": "none"}, "notes_on_the_results": {"notes": ["Every transition is moved up by 0.57 eV, which makes the least direct gap 2.35 eV, as in HSE06. The band gap in HSE06 is 2.09 eV, and without phonons nothing is absorbed between the two.", "The transition across r²SCAN's least direct gap, at a point near k = (0, 0, 0.08), is weak: its Kane energy 2|p|²/m is 0.02 eV, as a mean over polarisations (0.07 along a, 0.00 along b and 0.00 along c). The first transition at that point whose mean Kane energy is 1 eV or more lies 0.16 eV higher.", "Some polarisation reaches 1 per μm at 2.42 eV, and at 2.70 eV all of them do, a spread of 0.28 eV. By axis, it is first reached at 2.42 eV along a, 2.70 eV along b and 2.45 eV along c.", "Up to 9 eV, the mean ε₂, smoothed, has peaks of 11 at 4.3 eV and 5.1 at 5.9 eV.", "The mean index rises by 0.5641 from 656 to 486 nm, for an Abbe number of 3.7, which doesn't count, since the crystal absorbs at or near those wavelengths.", "Sunlight (AM1.5G) offers 12.8 mA/cm² above the band gap of 2.09 eV, of which a film 500 nm thick on a mirror, with no reflection at its front, absorbs 7.1. With only the radiative loss of a perfect absorber with that gap, a film's efficiency would be 11.6%."]}, "run_times": {"this_property": ["HSE06 single point with band energies (28 atoms, 24 k-points, bands at 3 k-points): 2.8 min on 16 vCPUs (AMD EPYC).", "r²SCAN single point with independent-particle optics, 2 runs (28 atoms, 48 k-points): 22 s (1 k-point for the optics, 99 empty bands) and 11 min (139 empty bands) on 4 vCPUs (AMD EPYC).", "Together these used 91 vCPU-minutes."]}}